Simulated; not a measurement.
{"subject": "Diffusion of one Ir adatom on Ir(111) with a quarter monolayer of S", "series": ["Adatoms on Ir(111) with a quarter monolayer of S, in which the adatom changes", "Ir adatoms on Ir(111), with a quarter monolayer of an adsorbate, in which the adsorbate changes"], "substrate": "The cell has Ir₆₄S₄ and one adatom, in 10.84 × 10.84 Å at 60°, and is 23.7 Å high. It was cut from the fcc crystal (a = 3.834 Å in r²SCAN+rVV10), with close-packed rows along x, and its lowest 32 atoms are held. The added element's arrangement is a chosen model, p(2×2) and begun in the fcc hollows, and wasn't compared with others, such as mixed, clustered or misfitted ones. The clean slab was relaxed in each semilocal method, also from one random shake, which found nothing lower by over 0.02 eV. The lowest site's slab was also relaxed without its adatom. It ended under that clean slab, by 0.05 eV in r²SCAN+rVV10 (with atoms moved by up to 1.6 Å), 0.05 eV in PBEsol (with atoms moved by up to 1.6 Å) and 0.04 eV in RPBE (with atoms moved by up to 1.6 Å). So there adsorption energies count from that reconstructed layer, which this cell's size may select, and whose arrangement the site may or may not share. The clean surface's other values, the changes from it and the names of places are of the first structure. No other reconstruction was tried, whatever the real face does.", "method": {"r²SCAN+rVV10": "Plane-wave PAW in the DFT code, with a cutoff of 570 eV (the middle of a smooth one), 3 × 3 k-points centred on Γ, Gaussian smearing of 0.15 eV extrapolated to zero, and a dipole correction. Spin is collinear, with a free moment. Each site and saddle is converged to 0.03 eV/Å on DFT's own forces, and each saddle's DFT curvature along its path is negative or nearly zero, unless a doubt says otherwise. Forces had an SCF tolerance of 1e-6 eV an atom, which is looser than the default. Each energy had the default, and the program's search for lower electronic states.", "PBEsol": "Converged in the same way at its own lattice constant (-0.1%), with a cutoff of 420 eV. r²SCAN+rVV10's points didn't give its barriers, so it had a search of its own, from those paths.", "RPBE": "Converged in the same way at its own lattice constant (+1.4%), with a cutoff of 420 eV. Its points began at r²SCAN+rVV10's, and it had no search of its own for other sites or paths.", "search": "The learned potential PET-MAD-S v1.6.0 and then PET-OMat-S v1.0.0, corrected to this case's 264 r²SCAN+rVV10 points, proposed the structures. From 10 unlike places it found 36 sites and traced 204 paths between sites. Exchange with the surface's atoms isn't covered. Every energy here is DFT's, but which sites a saddle joins, and the stability of each point in other directions, rest on that corrected potential.", "left_out": "The energies have no zero-point or thermal part, and no spin–orbit coupling. The cell is neutral, and the surface has no defects but those named."}, "known_errors": ["No measurement on a strained, capped, alloyed or partly covered metal was compared. Against 87 measured barriers on flat faces, mostly of metals, r²SCAN+rVV10's median error is 26% (0.08 eV), more often too high than too low, which misses our mark of 20%. Between cases that share an adatom or a substrate and differ by over 0.1 eV, it has the right order in 169 of 186 pairs, with a mean error of 47% of the mean difference. The measurements have errors too, and those of different laboratories sometimes differ severalfold. On the 67 that all three have, the median errors are 25% in r²SCAN+rVV10, 26% in PBEsol and 19% in RPBE.", "Against 26 measured adsorption energies of metal atoms, nearly all on metals, r²SCAN+rVV10's median error is 26% (0.53 eV; always guessing the measured median gives 15%), and it binds too strongly in 21. That misses our mark of 10%.", "A harder search from other starts, begun on another potential, was made for 24 random cases of this sort. It changed none of 31 barriers by over 0.03 eV, and 2 more had a value in only one of the searches. Rearranged structures are only met by chance, and it met one over 0.1 eV below the usual search's lowest in 1 of those cases. In one its lowest site was 1.6 eV (20%) higher.", "In 15 random cases on flat metals, two more layers with a finer k-mesh and more vacuum changed barriers by a mean of 0.01 eV (2% of their mean size) and at most 0.03 eV, and adsorption energies by a mean of 0.04 eV (1% or less of their mean size) and at most 0.14 eV. In 1 case the larger cell gave no barrier. In one more the two cells' lowest sites were unlike structures, 2.8 eV apart.", "In 11 random cases on flat metals, a wider cell changed barriers by a mean of 0.01 eV (3% of their mean size) and at most 0.07 eV, and adsorption energies by a mean of 0.04 eV (1% of their mean size) and at most 0.11 eV. In one more the two cells' lowest sites were unlike structures, 1.1 eV apart."], "meanings": "An adsorption energy is from the clean slab and the free atom, and is negative where the atom binds. A barrier for hopping is the highest saddle on the lowest route that was found from the adatom's lowest site to a copy of it, less that site's energy. A structure counts as rearranged, and not as a site, if an atom of the slab has left its place, or if the adatom lies over 2 Å below where it would touch the slab from above (by covalent radii). The capping S isn't counted in that height, so a site may lie between the caps or under them. At a site the S may have moved to the next hollow, but not off the slab.", "doubts": ["Some of these results are doubtful; see the notes after them."], "energies_eV": {"adsorption energy": {"r²SCAN+rVV10": -5.353, "PBEsol": -6.162}, "adsorption energy in the rearranged structure": {"r²SCAN+rVV10": -5.451}}, "not_found": ["PBEsol has no barrier for hopping in the easiest direction, as its search ended with no route whose site and highest saddle it had both matched to converged ones."], "agreement_between_methods": ["The barrier for hopping spans 0.070 eV among these 2 methods, or 11% of their mean size.", "The adsorption energy spans 1.587 eV among these 3 methods, or 30% of their mean size.", "They agree on the sign of each energy that more than one of them gives."], "rates_per_second": {"about": "At 25, 100, 250 and 400 °C, for crossing one copy of that saddle from the site that its barrier counts from, by transition-state theory with no tunnelling or recrossing. The prefactors haven't been checked against measurements, and an error of 0.1 eV in a barrier changes a rate 49-fold at 25 °C and 5.6-fold at 400 °C.", "hopping, in the easiest direction": {"prefactor": "6.2e12, 7.8e12, 1.1e13, 1.4e13 (assumed to be kT/h, so these rates may be tenfold off or more)", "r²SCAN+rVV10": "2.0e1, 5.1e3, 3.1e6, 1.1e8", "fastest_over_slowest": "15, 8.8, 4.7, 3.3"}}, "sites_and_saddles_in_r²SCAN+rVV10": {"lowest site": {"nearest_neighbours_A": "2 S at 2.31, 1 Ir at 2.53, 2 Ir at 2.62", "height_over_the_clean_slab's_outermost_atom_A": 0.37, "most_displaced_atom_of_the_slab": "S, by 1.59 Å, with its neighbours 1 Ir at 2.29, 2 Ir at 2.30 Å", "adatom's_Bader_charge_e": 0.15, "adatom's_Hirshfeld_moment_muB": 0.04, "cell's_moment_muB": 0.11, "change_in_the_work_function_eV": -0.18, "atoms_around_the_adatom_A": "Ir 0.00 0.00 0.00; S -2.30 0.12 -0.14; S 2.30 0.12 -0.14; Ir 0.00 1.46 -2.07; Ir 1.36 -0.96 -2.02; Ir -1.36 -0.96 -2.02; Ir 2.69 1.44 -2.03; Ir -2.69 1.44 -2.03; Ir 0.00 -3.25 -2.09"}, "saddle of the hop": {"nearest_neighbours_A": "1 S at 2.30, 1 S at 2.33, 1 Ir at 2.53, 1 Ir at 2.60, 1 Ir at 2.62", "height_over_the_clean_slab's_outermost_atom_A": 0.36, "most_displaced_atom_of_the_slab": "S, by 0.78 Å", "adatom's_Bader_charge_e": 0.15, "adatom's_Hirshfeld_moment_muB": 0.0, "change_in_the_work_function_eV": -0.18, "adatom's_rough_share_of_the_motion_along_the_path": 0.0, "atoms_around_the_adatom_A": "Ir 0.00 0.00 0.00; S -1.26 1.92 -0.11; S 1.09 -2.06 -0.16; Ir -1.27 -0.70 -2.07; Ir 1.51 -0.66 -2.02; Ir 0.14 1.70 -1.99; Ir 0.09 -3.04 -2.02; Ir -2.61 1.65 -2.01; Ir 2.83 1.68 -2.06"}, "other site 1": {"energy_over_the_lowest_site_eV": 0.01, "nearest_neighbours_A": "1 S at 2.31, 1 S at 2.32, 1 Ir at 2.54, 1 Ir at 2.61, 1 Ir at 2.62", "height_over_the_clean_slab's_outermost_atom_A": 0.36, "most_displaced_atom_of_the_slab": "S, by 1.59 Å, with its neighbours 1 Ir at 2.29, 2 Ir at 2.30 Å", "adatom's_Bader_charge_e": 0.15, "adatom's_Hirshfeld_moment_muB": 0.0, "change_in_the_work_function_eV": -0.2, "atoms_around_the_adatom_A": "Ir 0.00 0.00 0.00; S 1.06 -2.05 -0.14; S -1.25 1.95 -0.15; Ir -1.29 -0.75 -2.06; Ir 0.16 1.64 -2.02; Ir 1.53 -0.70 -2.01; Ir -2.59 1.60 -2.02; Ir 0.11 -3.05 -2.02; Ir 2.83 1.61 -2.09"}, "other site 2": {"energy_over_the_lowest_site_eV": 0.029, "nearest_neighbours_A": "1 S at 2.29, 1 S at 2.34, 1 Ir at 2.52, 1 Ir at 2.60, 1 Ir at 2.63", "height_over_the_clean_slab's_outermost_atom_A": 0.36, "most_displaced_atom_of_the_slab": "S, by 1.56 Å, with its neighbours 2 Ir at 2.29, 1 Ir at 2.30 Å", "adatom's_Bader_charge_e": 0.16, "adatom's_Hirshfeld_moment_muB": 0.0, "change_in_the_work_function_eV": -0.19, "atoms_around_the_adatom_A": "Ir 0.00 0.00 0.00; S 2.29 0.14 -0.11; S -2.33 0.07 -0.15; Ir 0.04 1.43 -2.08; Ir -1.32 -0.99 -2.02; Ir 1.41 -0.94 -2.01; Ir -2.69 1.42 -2.02; Ir 2.78 1.43 -1.99; Ir 0.02 -3.32 -2.01"}, "other site 3": {"energy_over_the_lowest_site_eV": 0.042, "nearest_neighbours_A": "1 S at 2.28, 1 S at 2.36, 1 Ir at 2.53, 1 Ir at 2.60, 1 Ir at 2.63", "height_over_the_clean_slab's_outermost_atom_A": 0.35, "most_displaced_atom_of_the_slab": "S, by 1.55 Å, with its neighbours 3 Ir at 2.29 Å", "adatom's_Bader_charge_e": 0.15, "adatom's_Hirshfeld_moment_muB": 0.0, "change_in_the_work_function_eV": -0.22, "atoms_around_the_adatom_A": "Ir 0.00 0.00 0.00; S 1.25 1.91 -0.09; S -1.13 -2.06 -0.17; Ir 1.30 -0.69 -2.05; Ir -1.50 -0.62 -2.03; Ir -0.15 1.74 -1.97; Ir -0.08 -3.03 -2.01; Ir 2.61 1.70 -1.99; Ir -2.82 1.71 -2.01"}, "rearranged structure": {"energy_over_the_lowest_site_eV": -0.099, "nearest_neighbours_A": "1 S at 2.25, 1 S at 2.28, 1 Ir at 2.41, 1 Ir at 2.65", "height_over_the_clean_slab's_outermost_atom_A": 0.29, "most_displaced_atom_of_the_slab": "S, by 2.36 Å, with its neighbours 1 Ir at 2.28, 1 Ir at 2.32, 1 Ir at 2.39 Å", "adatom's_Bader_charge_e": 0.18, "adatom's_Hirshfeld_moment_muB": 0.0, "change_in_the_work_function_eV": -0.09, "atoms_around_the_adatom_A": "Ir 0.00 0.00 0.00; S 2.24 -0.22 0.06; S -1.32 1.85 0.03; Ir 0.51 0.91 -2.17; Ir -0.91 -1.53 -1.97; Ir 1.82 -1.52 -1.84; Ir -2.23 0.86 -1.87; Ir 3.13 0.84 -1.89; Ir -0.89 3.22 -1.89; Ir 1.82 3.23 -1.96"}}, "in_the_other_searches": {"PBEsol": {"lowest site": {"nearest_neighbours_A": "2 S at 2.30, 1 Ir at 2.53, 2 Ir at 2.61", "size_of_the_adatom's_moment_muB": 0.0}}}, "clean_surface": {"work_function_eV": {"r²SCAN+rVV10": 5.2, "PBEsol": 5.09}}, "free_atom": {"moment_muB": {"r²SCAN+rVV10": 3.0, "PBEsol": 3.0}}, "notes_on_the_results": {"doubts": ["The search in r²SCAN+rVV10 and PBEsol stopped at its limit of paths or time, with rival routes untraced, so a barrier may be too high, and the direction that is called the easiest is only the easiest that was found.", "The search met a structure in which the atom has gone beneath the surface, or displaced or reacted with its atoms, and which is 0.10 eV lower in r²SCAN+rVV10 and 0.05 eV lower in PBEsol. So any barriers are those of a metastable adatom, and the barrier to that structure, which wasn't calculated, may be lower."]}, "run_times": ["r²SCAN+rVV10 relaxation of a bulk metal in the DFT code (1 atoms): 12 s on 8 vCPUs (AMD EPYC).", "r²SCAN+rVV10 relaxation of a clean slab (68 atoms): 721 s on 16 vCPUs (AMD EPYC).", "search for sites and paths on the learned potential PET-MAD-S v1.6.0 (69 atoms): 3,788 s on 8 vCPUs (AMD EPYC).", "r²SCAN+rVV10 single points that steer the search in the DFT code, 52 runs (69 atoms): 199 to 1,475 s each on 16 vCPUs (AMD EPYC, AMD EPYC 9755, Intel Xeon).", "search for sites and paths on the learned potential PET-OMat-S v1.0.0, corrected to the DFT points so far, 20 runs (69 atoms): 2,984 to 14,271 s each on 16 vCPUs (AMD EPYC, Intel Xeon).", "r²SCAN+rVV10 points that settle a minimum, and its search for lower states, in the DFT code, 7 runs (69 atoms): 1,065 to 3,052 s each on 16 vCPUs (AMD EPYC, AMD EPYC 9755, Intel Xeon).", "r²SCAN+rVV10 points that settle a saddle, and its search for lower states, in the DFT code, 19 runs (69 atoms): 959 to 6,722 s each on 16 vCPUs (AMD EPYC, AMD EPYC 9755, Intel Xeon, Intel Xeon 6975P-C).", "r²SCAN+rVV10 single points that steer the search in the DFT code, 24 runs (69 atoms): 13 to 35 s each on one H100.", "r²SCAN+rVV10 points that settle a saddle, and its search for lower states, in the DFT code, 3 runs (69 atoms): 61 to 154 s each on one H100.", "r²SCAN+rVV10 single point of a clean slab, with the search for lower states, in the DFT code (68 atoms): 1,242 s on 16 vCPUs (Intel Xeon).", "r²SCAN+rVV10 states of a free atom in the DFT code (1 atoms): 242 s on 8 vCPUs (AMD EPYC).", "PBEsol relaxation of a bulk metal in the DFT code (1 atoms): 8 s on 8 vCPUs (AMD EPYC).", "PBEsol relaxation of a clean slab, 2 runs (68 atoms): 19 to 321 s each on 16 vCPUs (AMD EPYC, Intel Xeon).", "PBEsol single point of a clean slab, with the search for lower states, in the DFT code (68 atoms): 441 s on 16 vCPUs (Intel Xeon 6975P-C).", "PBEsol states of a free atom in the DFT code (1 atoms): 30 s on 8 vCPUs (AMD EPYC).", "PBEsol points that settle a minimum, and its search for lower states, in the DFT code, 5 runs (69 atoms): 31 to 42 s each on one H100.", "PBEsol points that settle a saddle, and its search for lower states, in the DFT code, 5 runs (69 atoms): 37 to 87 s each on one H100.", "PBEsol single points that steer the search in the DFT code, 11 runs (69 atoms): 13 to 25 s each on one H100.", "RPBE relaxation of a bulk metal in the DFT code (1 atoms): 9 s on 8 vCPUs (AMD EPYC).", "RPBE relaxation of a clean slab, 2 runs (68 atoms): 25 to 428 s each on 16 vCPUs (AMD EPYC, Intel Xeon 6975P-C).", "RPBE single point of a clean slab, with the search for lower states, in the DFT code (68 atoms): 285 s on 16 vCPUs (Intel Xeon).", "RPBE states of a free atom in the DFT code (1 atoms): 49 s on 8 vCPUs (AMD EPYC).", "RPBE points that settle a minimum, and its search for lower states, in the DFT code, 3 runs (69 atoms): 30 to 85 s each on one H100.", "RPBE points that settle a saddle, and its search for lower states, in the DFT code, 3 runs (69 atoms): 38 to 72 s each on one H100.", "r²SCAN+rVV10 relaxation of a clean slab (68 atoms): 13 s on one H100.", "r²SCAN+rVV10 single point of a clean slab, with the search for lower states, in the DFT code (68 atoms): 51 s on one H100.", "PBEsol relaxation of a clean slab (68 atoms): 11 s on one H100.", "PBEsol single point of a clean slab, with the search for lower states, in the DFT code (68 atoms): 24 s on one H100.", "RPBE relaxation of a clean slab (68 atoms): 11 s on one H100.", "RPBE single point of a clean slab, with the search for lower states, in the DFT code (68 atoms): 24 s on one H100."]}